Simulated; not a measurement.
{"formula": "Na2Ru(NO)(NO2)4(OH)·2H2O", "space_group": "C2/m", "property": "Mössbauer parameters", "of": {"nucleus": "99Ru"}, "method": {"name": "r²SCAN", "program": "dft", "known_error": "In our tests its isomer shifts missed 11 measured ones by 0.06 mm/s on average, of a range of 1.9."}, "notes": ["The parameters are for atoms at rest. Velocities are for the γ ray of 89.4 keV. The coupling is eQVzz, for the excited level's tabulated quadrupole moment Q of +231 mb (Stone, IAEA, INDC(NDS)-0833, 2021).", "The isomer shift is against Ru metal, from the density at the nucleus by a straight line that is fitted to the measured shifts of 11 sites. Four of those are complex ions, which we calculated in salts of our own choice. We haven't compared this nucleus's calculated couplings with measured ones.", "The remaining notes are on the crystal's structure and ground state.", "The gap in r²SCAN is typically 20 to 30% too narrow, by our tests."], "values": {"sites": {"Ru": {"isomer_shift_mm_per_s": -0.15, "quadrupole_coupling_mm_per_s": -0.09, "Vzz_1e21_V_per_m2": -1.11, "asymmetry": 0.77, "Vzz_axis": "along its bonds to N and O"}}}, "structure": {"cell": {"a": 12.622, "b": 14.349, "c": 7.517, "beta": 121.33}, "sites": [["Na", "4e", 0.25, 0.25, 0], ["Na", "4g", 0, 0.1086, 0], ["Ru", "4i", 0.2654, 0, 0.5031], ["N", "4i", 0.4245, 0, 0.689], ["N", "8j", 0.2142, 0.3946, 0.6706], ["N", "8j", 0.2306, 0.1029, 0.6655], ["H", "4i", 0.0418, 0, 0.3621], ["H", "8j", 0.0163, 0.2093, 0.686], ["H", "8j", 0.0428, 0.2794, 0.2364], ["O", "4i", 0.0881, 0, 0.2919], ["O", "4i", 0.4723, 0, 0.1859], ["O", "8j", 0.0173, 0.2294, 0.8094], ["O", "8j", 0.1268, 0.1077, 0.6418], ["O", "8j", 0.1326, 0.3359, 0.5796], ["O", "8j", 0.1859, 0.3432, 0.2135], ["O", "8j", 0.2164, 0.1087, 0.1374]], "relaxed_in": "r²SCAN", "starting_structure": "a measured one from the Crystallography Open Database"}, "ground_state": {"method": "r²SCAN", "program": "dft", "energy_above_hull_meV_per_atom": 85, "magnetic_order": "none"}, "notes_on_the_results": {"notes": ["By Löwdin's projections, Ru's d orbitals hold 6.61 electrons, and dxy + dx²−y² − (dxz + dyz)/2 − dz² is +0.47, with z along the axis of Vzz. These counts move charge from anions to cations, so they compare only between sites with like neighbours, and to about 0.03 electron. A positive imbalance makes Vzz more positive, but uneven p orbitals, which aren't counted, often outweigh it."]}, "run_times": {"this_property": ["r²SCAN single point with electric field gradients (50 atoms, 75 k-points): 20 s on 16 vCPUs (AMD EPYC).", "r²SCAN single point (50 atoms, 75 k-points): 27 s on 16 vCPUs (AMD EPYC).", "Together these used 13 vCPU-minutes."]}}